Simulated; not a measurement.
{"formula": "Pt2B", "space_group": "P2_1/c", "property": "Bader charges", "method": {"name": "r²SCAN, with Bader's analysis of the density", "program": "our DFT code", "known_error": "In our tests on over 100 crystals, our DFT code's and VASP's mean charges of an element differed by 0.01 e in the median, and by about 0.3 e at most, in perchlorates, where our DFT code's match a calculation with all the electrons."}, "notes": ["A Bader charge is not an oxidation state: in a salt it's usually smaller, and in an alloy it also counts how the atoms share the space.", "Our own script averages the atoms' charges, and gives any maximum of the density on a bond between two like atoms of a non-metal or metalloid to those atoms.", "Electrons between the atoms, as in an electride, count as an atom's unless the density has a maximum there.", "The values leave out spin–orbit coupling."], "caution": "The crystal's structure or ground state is in some doubt; see the notes after the results.", "structure": {"cell": {"a": 5.455, "b": 5.321, "c": 5.477, "beta": 102.06}, "sites": [["Pt", "4e", 0.024, 0.2482, 0.4196], ["Pt", "4e", 0.4617, 0.7492, 0.5002], ["B", "4e", 0.2774, 0.0394, 0.7079]], "relaxed_in": "r²SCAN", "starting_structure": "a calculated one from the Alexandria database"}, "values": {"mean_charges_e": {"Pt": -0.21, "B": 0.42}, "mean_basin_volumes_Å3": {"Pt": 16.4, "B": 6.0}}, "ground_state": {"method": "r²SCAN", "program": "our DFT code", "energy_above_hull_meV_per_atom": 30, "magnetic_order": "none"}, "notes_on_the_results": {"notes": ["The remaining notes are on the crystal's structure and ground state.", "The crystal lies 30 meV per atom above another structure of this formula, one built by analogy with a form of Pd₂B, in space group Pnnm."]}, "run_times": {"this_property": ["Our DFT code, r²SCAN single point with Bader charges (12 atoms, 576 k-points): 19 s on 16 vCPUs (AMD EPYC)."]}}